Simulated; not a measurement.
{"formula": "Na3Tl3MgI8", "space_group": "R-3m", "property": "electric field gradients and quadrupole couplings", "method": {"name": "r²SCAN+rVV10", "program": "dft", "known_error": "In our tests on 74 crystals, 83 quadrupole couplings of various elements lay typically 10% from the measured ones, and within 25% four times in five, though small ones can be far off."}, "notes": ["The gradients are for atoms at rest. Vzz is the tensor's principal value of largest size. A coupling is the size of eQVzz/h, for the isotope's tabulated quadrupole moment Q (Stone, IAEA, INDC(NDS)-0833, 2021). A site's number counts its element's sites in the structure's order.", "Spin–orbit coupling is left out, which can move the gradients at and beside Tl and I. In our tests it moved some heavy elements' by next to nothing, and Bi's in Bi₂Se₃ by over half.", "We haven't compared a gradient at Tl with measurement, so the known error doesn't cover it.", "The remaining notes are on the crystal's structure and ground state.", "Without spin–orbit coupling, the gap in r²SCAN+rVV10 of a halide of Tl or Pb is typically about 10% too narrow.", "With spin–orbit coupling a gap in r²SCAN+rVV10 is usually too narrow, so it needn't be nearer the real one than the gap without."], "structure": {"cell": {"a": 9.099, "c": 24.241}, "sites": [["Na", "9d", 0.5, 0, 0.5], ["Tl", "9e", 0.5, 0, 0], ["Mg", "3b", 0, 0, 0.5], ["I", "6c", 0, 0, 0.2405], ["I", "18h", 0.1557, 0.8443, 0.5694]], "relaxed_in": "r²SCAN+rVV10", "starting_structure": "a calculated one from the Alexandria database"}, "values": {"sites": {"Na": {"Vzz_1e21_V_per_m2": 0.162, "asymmetry": 0.41, "isotope": "23Na", "quadrupole_coupling_size_MHz": 0.408, "highest_NQR_line_MHz": 0.21}, "Tl": {"Vzz_1e21_V_per_m2": -5.54, "asymmetry": 0.6}, "Mg": {"Vzz_1e21_V_per_m2": 0.035, "asymmetry": 0.0, "isotope": "25Mg", "quadrupole_coupling_size_MHz": 0.169, "highest_NQR_line_MHz": 0.051}, "I1": {"Vzz_1e21_V_per_m2": 4.79, "asymmetry": 0.0, "Vzz_axis": "along c", "isotope": "127I", "quadrupole_coupling_size_MHz": 79.6, "highest_NQR_line_MHz": 23.9}, "I2": {"Vzz_1e21_V_per_m2": 7.4, "asymmetry": 0.64, "Vzz_axis": "towards a neighbouring Mg", "isotope": "127I", "quadrupole_coupling_size_MHz": 123, "highest_NQR_line_MHz": 34.6}}}, "ground_state": {"method": "r²SCAN+rVV10", "program": "dft", "energy_above_hull_meV_per_atom": 36, "magnetic_order": "none"}, "notes_on_the_results": {"notes": ["By Löwdin's projections, I1's p orbital along the axis of Vzz holds 1.80 electrons, and the two across it 1.84 each on average; I2's p orbital along the axis of Vzz holds 1.86 electrons, and the two across it 1.84 each on average. These counts move charge from anions to cations, so they compare only between sites with like neighbours, and to about 0.03 electron. In our tests an imbalance of under 0.2 electron followed the gradient poorly."]}, "run_times": {"this_property": ["r²SCAN+rVV10 single point with electric field gradients (15 atoms, 4×4×4 k-mesh): 43 s on 4 vCPUs (Intel Xeon).", "r²SCAN+rVV10 single point (15 atoms, 4×4×4 k-mesh): 56 s on 4 vCPUs (Intel Xeon).", "Together these used 6.6 vCPU-minutes."]}}